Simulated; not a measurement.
{"material": "amorphous Si₀.₉Sc₀.₁O₁.₉₅ on monolayer WS₂", "family": "amorphous insulators on monolayer channels", "design": {"channel": "WS2", "host": "Si", "guest": "Sc", "share": 0.1, "nitrogen": 0}, "what": "one periodic stack of amorphous Si₀.₉Sc₀.₁O₁.₉₅ and monolayer WS₂, with two interfaces", "formula": "Sc4W12H8O88S24Si39", "method": "A stack is periodic, with one perfect trigonal prismatic sheet of 12 formula units between the two faces of a film of the insulator. The film was melted and quenched alone by the learned potential PET-MAD, with every mass set to 25 u, and four hydrogens on each face, which extra anions balance (two H₂O in an oxide). Restraints kept it within 21 Å, the anions apart, and each hydrogen on an anion near its face. That potential, with D3's dispersion, laid the sheet on the film and set the stack's height. Then r²SCAN+rVV10 relaxed its atoms for up to about eight steps at Γ, and r²SCAN at one other k-point lined up the sheet and the film's middle by the potentials at their atoms. The insulator's edges are medians over 6 cells of the glass alone, which PET-MAD quenched and r²SCAN relaxed. They are from PBE0 with 1/ε∞ of exact exchange, in one snapshot of PET-MAD's zero-point and 300 K vibrations. The sheet is cut from the 2H crystal, as r²SCAN+rVV10 relaxes that. Its edges are the free sheet's in HSE06, each moved as spin–orbit coupling moves r²SCAN's. The code is our DFT code, but for the crystal, the spin–orbit shifts and the glass's ε∞, which are VASP's. VASP is version 6.6.1, in our patched build r9 for the channel, and its unpatched build for the permittivity. Stacks and cells of the glass are tested by their structures, with limits of our own, and those that fail are left out of the means. A stack fails if its film flew apart in the melt, if its film is polarised, if it holds a molecule of N₂, or if it partly crystallised. A cell of the glass fails for either of the last two reasons, and also counts as partly crystallised if neighbouring cations' bond-order vectors q₆ overlap by over 0.5 on average. One with a bond between two anions is also run in r²SCAN on 2×2×2 k-points, and fails unless it has a gap of at least 0.5 eV there. Any that fail several tests are counted under only one. The method's own check against measurements was made without these tests. A film counts as polarised if its ions' formal charges, such as −2 for O, add up to a dipole of over 15 e Å, or if its potential varies by over 1 eV with depth. That potential is r²SCAN's at the atoms, less the bulk glass's, averaged over each of six layers 3 Å deep, and without the part that the two surfaces share in the median of this design's films. In 3 of the 6 cells of the glass that count, the conduction edge passes over a different number of empty levels in the snapshot than at rest, so its shift with the vibrations is partly a change of level.", "check_against_measurements": {"summary": "This method failed its check, against 20 barriers for holes by photoemission on MoS₂ and WS₂ of one or more layers. A change of insulator was 1.31 eV off (root mean square), where 0.5 was allowed and predicting no change gives 1.28. The values were 1.0 eV off, and the worst, one each of TiO₂ and ZnO, 2.5 eV. Three changes of channel on silica were 0.95 eV off, against 0.57. Six conduction edges by internal photoemission were from 0.4 eV too low to 1.4 eV too high. These figures are from before hydrogen was tethered to the anions in the melt. The channel's gap, which the barrier for electrons subtracts, is unchecked, as are the density, the permittivity and the bonds.", "properties": {}}, "caveats": ["A stack has a gap if r²SCAN gives it over 0.3 eV at its one k-point. The others are averaged in, and the mean is unsound if they are the majority.", "By our own rule, a cell is partly crystallised if its cations' strongest Bragg peak is over half a perfect crystal's. Glassy ones have 0.15 to 0.4 of it, and some lie between.", "The hybrid's gaps of these glasses can miss those of real films by about 2 eV either way. Silica's is 9.9 eV against a measured 8.9 (Afanas'ev and Stesmans, 2000).", "The quick quench leaves defects in some films, such as molecules of water, or silicon with under four anions."], "caution": "Some of these results are doubtful; see the notes after them.", "against_photoemission": "This very pair wasn't compared. In the check's SiO₂ on monolayer WS₂, the barrier for holes is 0.97 eV above one group's measured value. In the check's SiO₂ on multilayer WS₂, the insulator's conduction edge over the channel's valence edge is 0.59 eV above one group's measured value, and the barrier for holes is 0.85 eV above one group's measured value. This design may miss by another amount.", "this_stack": {"electron_barrier_ev": 2.574, "hole_barrier_ev": 4.46, "r2scan_gap_at_one_k_point_ev": 2.501}, "mean_of_all_stacks": {"electron_barrier_ev": 2.658, "hole_barrier_ev": 4.379, "percent_with_a_gap": 100.0}, "stacks_in_the_mean": "7 of 16", "partly_crystallised": false, "strongest_bragg_peak_of_the_cations": 0.234, "closest_pair_across_without_hydrogen": {"atoms": "S–O", "angstrom": 2.96}, "hydrogens_on_no_anion": 0, "oxygens_with_two_or_more_hydrogens": 0, "silicons_with_under_four_anions": 0, "quench_ps": 14.1, "structure_from_learned_potential": {"lattice_angstrom": [[10.97, 0.0, 0.0], [-5.485, 9.5, 0.0], [0.0, 0.0, 27.663]], "sites_fractional": [["W", 0.1705, 0.6668, 0.0501], ["S", 0.8377, 0.3345, 0.9935], ["S", 0.8369, 0.3342, 0.1066], ["W", 0.3376, 0.0008, 0.0492], ["S", 0.0043, 0.6666, 0.9934], ["S", 0.0044, 0.6691, 0.1062], ["W", 0.1704, 0.1677, 0.0492], ["S", 0.8361, 0.833, 0.9934], ["S", 0.8389, 0.8352, 0.1063], ["W", 0.3371, 0.5, 0.0509], ["S", 0.0038, 0.1679, 0.9931], ["S", 0.0043, 0.1667, 0.1062], ["W", 0.5041, 0.834, 0.0505], ["S", 0.1717, 0.5001, 0.9943], ["S", 0.1702, 0.501, 0.1069], ["W", 0.5042, 0.3343, 0.05], ["S", 0.1709, 0.0008, 0.9925], ["S", 0.1709, 0.0018, 0.1043], ["W", 0.6711, 0.6674, 0.0506], ["S", 0.3378, 0.3351, 0.9938], ["S", 0.3367, 0.3325, 0.1065], ["W", 0.8373, 0.0008, 0.0498], ["S", 0.5039, 0.6662, 0.995], ["S", 0.5043, 0.6679, 0.1072], ["W", 0.671, 0.1675, 0.0499], ["S", 0.3376, 0.8328, 0.9937], ["S", 0.3365, 0.8349, 0.1063], ["W", 0.8372, 0.5007, 0.0501], ["S", 0.5045, 0.1682, 0.9933], ["S", 0.5031, 0.1668, 0.106], ["W", 0.0038, 0.8341, 0.0493], ["S", 0.6705, 0.5014, 0.9938], ["S", 0.6706, 0.5007, 0.1067], ["W", 0.0036, 0.3336, 0.0502], ["S", 0.6694, 0.9996, 0.9935], ["S", 0.6709, 0.001, 0.1065], ["O", 0.0457, 0.2267, 0.5223], ["Si", 0.8168, 0.5913, 0.6029], ["O", 0.2686, 0.9517, 0.4704], ["O", 0.2124, 0.5152, 0.6876], ["O", 0.1206, 0.7881, 0.274], ["Si", 0.3047, 0.9216, 0.8065], ["Si", 0.9812, 0.7722, 0.3822], ["O", 0.4378, 0.6267, 0.5937], ["O", 0.4738, 0.5691, 0.2353], ["Si", 0.3186, 0.6453, 0.3506], ["O", 0.9734, 0.3966, 0.5597], ["Si", 0.2742, 0.6838, 0.6924], ["O", 0.7356, 0.7563, 0.4809], ["O", 0.2931, 0.5264, 0.8424], ["O", 0.2277, 0.3032, 0.6468], ["O", 0.8164, 0.9571, 0.3259], ["O", 0.4679, 0.7378, 0.892], ["Si", 0.6304, 0.8139, 0.4624], ["Si", 0.36, 0.4226, 0.8501], ["Si", 0.979, 0.6372, 0.693], ["Si", 0.0018, 0.8152, 0.8326], ["O", 0.8531, 0.002, 0.6735], ["O", 0.2727, 0.0816, 0.6273], ["O", 0.9387, 0.053, 0.7631], ["O", 0.8051, 0.2808, 0.6418], ["O", 0.9793, 0.7004, 0.8746], ["Si", 0.4411, 0.2802, 0.5383], ["O", 0.4163, 0.9328, 0.2721], ["Si", 0.8128, 0.3085, 0.6996], ["O", 0.194, 0.059, 0.2905], ["O", 0.9052, 0.7197, 0.7172], ["O", 0.4313, 0.6078, 0.3288], ["O", 0.5909, 0.8126, 0.6559], ["O", 0.0701, 0.009, 0.5038], ["O", 0.1803, 0.4955, 0.4919], ["Si", 0.4431, 0.1705, 0.6272], ["O", 0.1442, 0.7058, 0.7083], ["Si", 0.3138, 0.5489, 0.4548], ["O", 0.9372, 0.8118, 0.3329], ["O", 0.9917, 0.7529, 0.4857], ["Si", 0.5151, 0.5588, 0.2915], ["O", 0.8527, 0.7542, 0.804], ["O", 0.1945, 0.1043, 0.7842], ["O", 0.835, 0.6472, 0.4024], ["O", 0.1316, 0.8299, 0.7992], ["Si", 0.6688, 0.9987, 0.5497], ["Si", 0.319, 0.6789, 0.8624], ["O", 0.2753, 0.2286, 0.5474], ["O", 0.6807, 0.6858, 0.2944], ["Si", 0.8346, 0.0646, 0.7232], ["O", 0.5042, 0.3289, 0.6441], ["O", 0.4643, 0.6898, 0.4664], ["O", 0.4558, 0.2597, 0.4798], ["Si", 0.1079, 0.1324, 0.5417], ["O", 0.4235, 0.0666, 0.3541], ["Sc", 0.4246, 0.0847, 0.4302], ["Si", 0.8287, 0.8313, 0.2998], ["O", 0.3241, 0.0428, 0.8468], ["O", 0.5179, 0.9071, 0.5773], ["Sc", 0.505, 0.497, 0.6172], ["Si", 0.8173, 0.3172, 0.5844], ["O", 0.8309, 0.1532, 0.3923], ["Si", 0.2108, 0.0995, 0.8419], ["O", 0.6218, 0.1462, 0.4424], ["O", 0.2546, 0.2538, 0.8638], ["Si", 0.2557, 0.3977, 0.6958], ["O", 0.0833, 0.7115, 0.3671], ["Sc", 0.8083, 0.8654, 0.6239], ["O", 0.1092, 0.0635, 0.6942], ["O", 0.1702, 0.297, 0.7401], ["O", 0.4138, 0.7426, 0.7278], ["Si", 0.7431, 0.4935, 0.4251], ["O", 0.0568, 0.969, 0.859], ["Si", 0.7737, 0.6854, 0.7528], ["Si", 0.4302, 0.3461, 0.4351], ["O", 0.4052, 0.0049, 0.7602], ["O", 0.3455, 0.8054, 0.8247], ["O", 0.4463, 0.2526, 0.7382], ["O", 0.7569, 0.5221, 0.4832], ["Si", 0.0958, 0.9218, 0.2579], ["O", 0.4263, 0.472, 0.7065], ["O", 0.0479, 0.0691, 0.5973], ["O", 0.6259, 0.0173, 0.3337], ["Si", 0.4963, 0.4153, 0.7484], ["O", 0.6717, 0.7462, 0.7365], ["O", 0.0601, 0.914, 0.414], ["Si", 0.4644, 0.7736, 0.613], ["Si", 0.7852, 0.2433, 0.4283], ["O", 0.7717, 0.9486, 0.5719], ["O", 0.9606, 0.6458, 0.6349], ["O", 0.8977, 0.475, 0.7105], ["O", 0.3867, 0.8126, 0.361], ["O", 0.7278, 0.167, 0.5563], ["O", 0.7122, 0.6281, 0.6345], ["Sc", 0.3555, 0.1986, 0.3265], ["Si", 0.4985, 0.1411, 0.725], ["O", 0.4329, 0.4246, 0.7996], ["O", 0.9071, 0.3113, 0.4694], ["O", 0.4705, 0.3977, 0.3046], ["O", 0.8423, 0.7028, 0.5595], ["O", 0.1904, 0.6491, 0.8977], ["O", 0.5254, 0.4422, 0.5521], ["O", 0.4808, 0.1768, 0.5692], ["Si", 0.5814, 0.816, 0.7156], ["Si", 0.8271, 0.6859, 0.5008], ["Si", 0.4603, 0.955, 0.3287], ["Si", 0.7376, 0.9992, 0.3665], ["O", 0.6499, 0.9471, 0.4938], ["Si", 0.1643, 0.1314, 0.6415], ["Si", 0.0296, 0.3618, 0.5097], ["O", 0.6713, 0.8732, 0.4071], ["O", 0.9302, 0.8837, 0.2518], ["O", 0.3462, 0.4198, 0.4532], ["O", 0.4716, 0.4846, 0.8944], ["Si", 0.0776, 0.6576, 0.3114], ["O", 0.2608, 0.5656, 0.4018], ["O", 0.8937, 0.2319, 0.7211], ["O", 0.6676, 0.2362, 0.7304], ["O", 0.3294, 0.7616, 0.6413], ["Si", 0.1075, 0.9116, 0.47], ["O", 0.9233, 0.5315, 0.2964], ["O", 0.6656, 0.5163, 0.7523], ["O", 0.7676, 0.4355, 0.5826], ["O", 0.1928, 0.605, 0.3115], ["O", 0.4796, 0.0876, 0.6689], ["O", 0.3413, 0.2151, 0.3992], ["O", 0.5815, 0.4454, 0.4107], ["O", 0.1513, 0.9506, 0.2019], ["O", 0.7924, 0.3866, 0.4044], ["O", 0.6668, 0.9754, 0.737], ["Si", 0.1011, 0.1277, 0.7458], ["H", 0.249, 0.9803, 0.1974], ["H", 0.3166, 0.8698, 0.266], ["H", 0.3899, 0.4884, 0.2237], ["H", 0.877, 0.4564, 0.3195], ["H", 0.5033, 0.5827, 0.9014], ["H", 0.5075, 0.8298, 0.9062], ["H", 0.918, 0.6875, 0.9014], ["H", 0.1156, 0.6681, 0.8885]]}, "structure_after_r2scan": {"lattice_angstrom": [[10.97, 0.0, 0.0], [-5.485, 9.5, 0.0], [0.0, 0.0, 27.663]], "sites_fractional": [["W", 0.2762, 0.7033, 0.0518], ["S", 0.944, 0.371, 0.9951], ["S", 0.9435, 0.3703, 0.1086], ["W", 0.4445, 0.0378, 0.0512], ["S", 0.1095, 0.7046, 0.9957], ["S", 0.1102, 0.7041, 0.1089], ["W", 0.277, 0.2042, 0.0519], ["S", 0.9437, 0.8704, 0.9949], ["S", 0.9424, 0.8699, 0.1085], ["W", 0.4434, 0.5367, 0.0519], ["S", 0.1102, 0.2038, 0.9951], ["S", 0.1099, 0.2033, 0.1086], ["W", 0.6105, 0.8702, 0.0517], ["S", 0.2765, 0.5364, 0.9952], ["S", 0.2767, 0.537, 0.1086], ["W", 0.6101, 0.3702, 0.0519], ["S", 0.2763, 0.0372, 0.9949], ["S", 0.2792, 0.038, 0.1076], ["W", 0.7768, 0.7039, 0.0517], ["S", 0.4434, 0.3697, 0.9954], ["S", 0.4436, 0.3704, 0.1088], ["W", 0.9434, 0.0368, 0.0518], ["S", 0.61, 0.703, 0.995], ["S", 0.6103, 0.7039, 0.1086], ["W", 0.7771, 0.2039, 0.0517], ["S", 0.4432, 0.8701, 0.9951], ["S", 0.4438, 0.8708, 0.1082], ["W", 0.9438, 0.5374, 0.052], ["S", 0.6111, 0.2047, 0.9948], ["S", 0.6102, 0.2034, 0.1084], ["W", 0.1097, 0.8705, 0.0521], ["S", 0.7771, 0.5371, 0.9951], ["S", 0.7767, 0.5373, 0.1085], ["W", 0.1101, 0.3702, 0.0519], ["S", 0.7771, 0.0372, 0.9949], ["S", 0.7767, 0.0368, 0.1084], ["O", 0.0202, 0.2198, 0.5201], ["Si", 0.7863, 0.5765, 0.6025], ["O", 0.2395, 0.9437, 0.4686], ["O", 0.1863, 0.5039, 0.6869], ["O", 0.0965, 0.7891, 0.2722], ["Si", 0.2776, 0.9075, 0.8065], ["Si", 0.9525, 0.7651, 0.3811], ["O", 0.4118, 0.6166, 0.593], ["O", 0.4401, 0.5714, 0.2367], ["Si", 0.293, 0.6462, 0.3512], ["O", 0.9481, 0.3863, 0.5604], ["Si", 0.2462, 0.6719, 0.6922], ["O", 0.7073, 0.7456, 0.4808], ["O", 0.2687, 0.5146, 0.8399], ["O", 0.2049, 0.295, 0.6461], ["O", 0.7943, 0.9549, 0.3266], ["O", 0.4355, 0.7193, 0.8938], ["Si", 0.6039, 0.805, 0.4622], ["Si", 0.3341, 0.4105, 0.8489], ["Si", 0.9499, 0.6234, 0.6926], ["Si", 0.9748, 0.8018, 0.8327], ["O", 0.8248, 0.9869, 0.6737], ["O", 0.2434, 0.0691, 0.6258], ["O", 0.9122, 0.0407, 0.7628], ["O", 0.7783, 0.2695, 0.6417], ["O", 0.9513, 0.6874, 0.8747], ["Si", 0.415, 0.2704, 0.5372], ["O", 0.3946, 0.9282, 0.2722], ["Si", 0.7845, 0.2952, 0.6996], ["O", 0.1687, 0.0566, 0.2904], ["O", 0.8764, 0.7073, 0.716], ["O", 0.4086, 0.6107, 0.3309], ["O", 0.562, 0.7994, 0.6562], ["O", 0.0438, 0.0018, 0.5035], ["O", 0.1533, 0.4893, 0.4917], ["Si", 0.414, 0.1561, 0.6258], ["O", 0.1151, 0.6924, 0.7076], ["Si", 0.2861, 0.5433, 0.4542], ["O", 0.9068, 0.8025, 0.332], ["O", 0.9641, 0.7449, 0.4861], ["Si", 0.4866, 0.56, 0.2917], ["O", 0.8258, 0.7402, 0.8034], ["O", 0.1688, 0.0921, 0.783], ["O", 0.8089, 0.6379, 0.402], ["O", 0.1043, 0.8158, 0.7991], ["Si", 0.643, 0.9872, 0.5501], ["Si", 0.2903, 0.6629, 0.8625], ["O", 0.2503, 0.223, 0.5465], ["O", 0.6529, 0.685, 0.2932], ["Si", 0.807, 0.0512, 0.7232], ["O", 0.4759, 0.3146, 0.6428], ["O", 0.4371, 0.6831, 0.4663], ["O", 0.4275, 0.2519, 0.4785], ["Si", 0.0826, 0.1268, 0.5407], ["O", 0.4022, 0.0682, 0.3528], ["Sc", 0.397, 0.0776, 0.429], ["Si", 0.8023, 0.8283, 0.2991], ["O", 0.2976, 0.0305, 0.8458], ["O", 0.4916, 0.8969, 0.5776], ["Sc", 0.4725, 0.4813, 0.6167], ["Si", 0.791, 0.3057, 0.5845], ["O", 0.8048, 0.1458, 0.3935], ["Si", 0.1846, 0.0874, 0.841], ["O", 0.5939, 0.1373, 0.4427], ["O", 0.2281, 0.2417, 0.8624], ["Si", 0.2296, 0.3868, 0.6958], ["O", 0.0584, 0.7096, 0.3655], ["Sc", 0.7717, 0.8456, 0.6254], ["O", 0.0831, 0.0548, 0.6931], ["O", 0.1427, 0.2857, 0.7396], ["O", 0.3854, 0.7302, 0.7278], ["Si", 0.7156, 0.4846, 0.4244], ["O", 0.0303, 0.957, 0.8577], ["Si", 0.7461, 0.6718, 0.7525], ["Si", 0.4019, 0.3392, 0.434], ["O", 0.3767, 0.9898, 0.7595], ["O", 0.3179, 0.7915, 0.8251], ["O", 0.4182, 0.2388, 0.7364], ["O", 0.7302, 0.5119, 0.4827], ["Si", 0.0708, 0.9225, 0.2563], ["O", 0.4004, 0.4603, 0.7059], ["O", 0.023, 0.0668, 0.5962], ["O", 0.6008, 0.0111, 0.3345], ["Si", 0.4697, 0.4014, 0.7476], ["O", 0.6435, 0.7323, 0.7362], ["O", 0.027, 0.9051, 0.414], ["Si", 0.4367, 0.7623, 0.6129], ["Si", 0.7571, 0.2355, 0.4287], ["O", 0.7433, 0.9347, 0.5728], ["O", 0.9301, 0.6302, 0.6344], ["O", 0.869, 0.4618, 0.7107], ["O", 0.3589, 0.8132, 0.3626], ["O", 0.702, 0.1555, 0.5565], ["O", 0.6806, 0.6109, 0.6344], ["Sc", 0.3311, 0.1981, 0.3252], ["Si", 0.4689, 0.1258, 0.7241], ["O", 0.4059, 0.4094, 0.7984], ["O", 0.8784, 0.3062, 0.4701], ["O", 0.4431, 0.3988, 0.305], ["O", 0.8118, 0.689, 0.5594], ["O", 0.1569, 0.6246, 0.8963], ["O", 0.501, 0.4322, 0.5516], ["O", 0.4516, 0.1641, 0.5676], ["Si", 0.553, 0.8027, 0.7161], ["Si", 0.7987, 0.6751, 0.5006], ["Si", 0.4362, 0.9529, 0.3287], ["Si", 0.7124, 0.9927, 0.3671], ["O", 0.6254, 0.9381, 0.4941], ["Si", 0.1379, 0.1226, 0.6404], ["Si", 0.0031, 0.355, 0.5095], ["O", 0.6455, 0.8651, 0.4071], ["O", 0.9046, 0.8829, 0.2516], ["O", 0.3184, 0.4141, 0.4517], ["O", 0.4488, 0.4745, 0.8919], ["Si", 0.0548, 0.6587, 0.3095], ["O", 0.232, 0.5633, 0.4019], ["O", 0.8655, 0.2184, 0.7207], ["O", 0.6382, 0.2207, 0.7296], ["O", 0.3018, 0.75, 0.6412], ["Si", 0.0783, 0.9031, 0.4694], ["O", 0.9019, 0.5317, 0.2934], ["O", 0.639, 0.5025, 0.7512], ["O", 0.7386, 0.4216, 0.5817], ["O", 0.1712, 0.6074, 0.3105], ["O", 0.45, 0.073, 0.6677], ["O", 0.3134, 0.2086, 0.3981], ["O", 0.5543, 0.4384, 0.4104], ["O", 0.1236, 0.9567, 0.2005], ["O", 0.7633, 0.3766, 0.4038], ["O", 0.6393, 0.962, 0.7371], ["Si", 0.0747, 0.1163, 0.7453], ["H", 0.2215, 0.9916, 0.1941], ["H", 0.2951, 0.8709, 0.2647], ["H", 0.3549, 0.4934, 0.2245], ["H", 0.8594, 0.4493, 0.3136], ["H", 0.4732, 0.5694, 0.9013], ["H", 0.46, 0.7959, 0.916], ["H", 0.8701, 0.6494, 0.8955], ["H", 0.0845, 0.6481, 0.8887]]}, "definitions": "The barrier for holes is the channel's valence edge less the insulator's, and that for electrons is the insulator's conduction edge less the channel's. By our own rule, the glass's valence edge passes over one filled level for every 20 anions, which in oxides usually puts it 0.2 to 0.7 eV under the highest, and with nitrogen can put it further. Its conduction edge passes over up to as many empty levels that are spread over fewer than ten atoms.", "notes_on_the_results": {"caveats": ["The barriers rest on the dipoles of the film's faces, which the potential and the assumed amount of hydrogen set, and the standard errors leave that out. The potential feels no long-range field, and nothing keeps a film unpolarised. So a stack's barriers are for the film's middle, between faces whose own can differ by up to 1 eV in the stacks that count. An insulator that is grown on a sheet may meet it quite differently, and its screening of the sheet's gap isn't included."]}, "run_times": ["r²SCAN and HSE06 on the channel in our DFT code, 2 runs (3 to 12 atoms): 22 to 28 s each on 16 vCPUs (AMD EPYC, Intel Xeon).", "melt, quench and vibrations of the glass with PET-MAD, 6 runs (115 atoms): 929 to 3,135 s each on 4 vCPUs (AMD EPYC, Intel Xeon).", "r²SCAN relaxation of the glass in our DFT code, 6 runs (115 atoms): 183 to 496 s each on 16 vCPUs (AMD EPYC, Intel Xeon).", "levels of the glass in our DFT code, once with HSE06 and twice with dielectric-dependent PBE0, 6 runs (115 atoms): 244 to 432 s each on 16 vCPUs (AMD EPYC, Intel Xeon).", "melt and quench of the film with PET-MAD, 16 runs (139 atoms): 1,006 to 2,471 s each on 4 vCPUs (AMD EPYC, Intel Xeon).", "relaxation of the sheet on the film with PET-MAD and D3, 16 runs (175 atoms): 314 to 818 s each on 4 vCPUs (AMD EPYC, Intel Xeon).", "r²SCAN+rVV10 relaxation of the stack in our DFT code, 16 runs (175 atoms): 59 to 220 s each on 16 vCPUs (AMD EPYC, Intel Xeon)."]}